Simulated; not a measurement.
{"formula": "TaOCl2", "space_group": "C2/m", "property": "relaxed structure and formation energy", "method": {"name": "r²SCAN+rVV10", "program": "dft", "known_error": "On layered crystals in our tests, it missed measured formation enthalpies by 0.08 eV per atom and volumes by 1.9% on average. Its competing phases and elements may have used any of our builds. Put on one zero, their energies agreed within 0.13 meV per atom in nine of ten, but about one magnetic run in fifty ended in another state."}, "notes": ["A learned potential took the relaxation's first steps, and DFT finished it. No distortion of lower symmetry was looked for, except any that an order of spins or orbitals brings, so the crystal may be unstable against one.", "The values with spin–orbit coupling rest on a further run, with no atom moved. All the others leave it out.", "The hull is built from a list of measured and predicted phases of these elements, in the same method. Most of those were relaxed by a learned potential and then loosely by DFT, which in a few left the potential's cell as it was.", "In our tests the cohesive energies of 22 transition metals missed by 0.4 eV per atom on average, and a compound carries its elements' errors in proportion.", "A label such as Cl1 counts that element's sites, in the structure's order.", "The formation energy is relative to bcc Ta, O₂ molecules and Cl₂ molecules.", "Our list of phases has no other structure of this formula, so none was compared.", "The gap of a halide in r²SCAN+rVV10 is typically 25 to 35% too narrow, by our tests."], "structure": {"cell": {"a": 12.975, "b": 3.831, "c": 6.641, "beta": 105.46}, "sites": [["Ta", "4i", -0.0002, 0, 0.2181], ["O", "4i", 0.4986, 0, 0.2303], ["Cl", "4i", 0.1348, 0, 0.569], ["Cl", "4i", 0.1562, 0, 0.0827]], "relaxed_in": "r²SCAN+rVV10", "before_relaxation": {"source": "a calculated one from the Open Quantum Materials Database", "space_group": "C2/m", "cell": {"a": 13.921, "b": 3.864, "c": 6.677, "beta": 105.23}, "sites": [["Ta", "4i", 0, 0, 0.2194], ["O", "4i", 0.4998, 0, 0.2304], ["Cl", "4i", 0.1263, 0, 0.569], ["Cl", "4i", 0.146, 0, 0.0802]]}}, "values": {"formation_energy_eV_per_atom": -2.159, "energy_above_hull_meV_per_atom": 0, "cohesive_energy_eV_per_atom": 5.61, "band_gap_eV": 1.13, "gap_is_direct": false, "least_direct_gap_eV": 1.22, "density_g_per_cm3": 5.59, "volume_Å3_per_atom": 19.88, "magnetic_order": "none", "formation_energy_with_spin_orbit_eV_per_atom": -2.155, "band_gap_with_spin_orbit_eV": 1.11, "least_direct_gap_with_spin_orbit_eV": 1.21, "dimensions_of_bonding": 2, "is_polar": false, "nearest_neighbours_Å": {"Ta–O": 1.92, "Ta–Cl": 2.43}, "neighbours": {"Ta": "2 O at 1.92 Å (175° apart), 4 Cl at 2.43 to 2.52 Å and 1 Ta at 2.90 Å [TaO₂Cl₄ octahedron, angles 84 to 107°]", "O": "2 Ta at 1.92 Å (175° apart)", "Cl1": "2 Ta at 2.51 and 2.52 Å (96° apart)", "Cl2": "2 Ta at 2.43 and 2.44 Å (73° apart)"}, "lowest_mixture_of_other_formulas": [{"formula": "TaOCl3", "space_group": "P4_2/mnm", "share_of_atoms": 0.417, "formation_energy_eV_per_atom": -2.084, "structure_is_from": "the Materials Project"}, {"formula": "Ta2Cl5", "space_group": "Ia-3d", "share_of_atoms": 0.35, "formation_energy_eV_per_atom": -1.591, "structure_is_from": "the Materials Project"}, {"formula": "Ta2O5", "space_group": "C2/c", "share_of_atoms": 0.233, "formation_energy_eV_per_atom": -3.132, "structure_is_by_analogy": true}], "energy_above_that_mixture_meV_per_atom": -3}, "measured": ["Measured on TaOCl2 (phase not stated): formation enthalpy -188 kcal/mol (298 K).", "Measured on TaOCl2 (phase not stated): formation enthalpy -188 kcal/mol."], "notes_on_the_results": {"notes": ["Through its 2 O and 4 Cl, Ta shares edges with 2 Ta, and corners with 2 Ta (Ta–O–Ta 175°).", "The strongest bonds, judged by their lengths, form layers, and the shortest contact between those is Cl–Cl at 3.50 Å.", "The relaxed crystal is itself among the listed phases, one built by analogy with a form of NbOCl₂.", "No lower state came from starting with parallel or opposed spins.", "The band gap is indirect, from a point near k = (0.85, 0.4, 0.29) to the zone-boundary point k = (1, 0, −0.5). The least direct gap lies at the zone-boundary point k = (1, 0, −0.5). Here k is in the reciprocal axes of the conventional cell."]}, "run_times": {"relaxation_and_ground_state": ["The learned potential PET-MAD, first guess at the structure, which DFT may not use (8 atoms): 10 s on 4 vCPUs (Intel Xeon).", "r²SCAN+rVV10 single point, 4 runs (8 atoms): from 4 s (36 k-points, light settings) to 13 s (36 k-points, spin-polarised, light settings) on 4 vCPUs, summing to 33 s.", "r²SCAN+rVV10 relaxation, 2 runs (8 atoms): 8 s (72 k-points, 8 steps) and 9 s (240 k-points, 4 steps) on 16 vCPUs.", "r²SCAN+rVV10 single point with band energies (8 atoms, 72 k-points, bands at 138 k-points): 5 s on 16 vCPUs (AMD EPYC).", "r²SCAN+rVV10 single point with band energies, 2 runs (8 atoms, 72 k-points): 9 s (bands at 31 k-points) and 11 s (bands at 10 k-points) on 4 vCPUs (Intel Xeon).", "r²SCAN+rVV10+SOC single point with band energies (8 atoms, 36 k-points, bands at 13 k-points): 4 s on 16 vCPUs (AMD EPYC).", "Together these used 11 vCPU-minutes."]}}